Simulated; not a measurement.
{"formula": "TiFeCoSn", "space_group": "F-43m", "property": "plasma frequency and Fermi velocity", "method": {"name": "r²SCAN", "program": "The DFT code and BoltzTraP2 26.3.1", "known_error": "In our tests on 28 metals, its plasma frequencies missed the measured ones by 13% in the median and were mostly too high, most of all in the magnets Fe and FeSn, at 1.7 and 2.6 times the measured."}, "notes": ["BoltzTraP2 interpolated the bands from 1088 irreducible k-points. The sums over the Fermi surface are at 300 K, without spin–orbit coupling, averaged over magnetic domains. The plasma frequency is Drude's, unscreened. All electrons are taken to have one mean free path λ, which isn't calculated. Correlations that make electrons heavier are left out.", "These are the figures of the magnetic order that is given, and can change much with that order.", "The remaining notes are on the crystal's structure and ground state.", "r²SCAN puts the magnetic metals Cr, Fe and Co too low in energy beside many of their compounds, so one that has been made can seem unstable, most of all where that element is among its competing phases.", "r²SCAN can give a metal moments that are too large, or that the real one lacks, and can choose the wrong order."], "caution": "The crystal's structure or ground state is in some doubt; see the notes after the results.", "structure": {"cell": {"a": 6.079}, "sites": [["Ti", "4a", 0, 0, 0], ["Fe", "4c", 0.25, 0.25, 0.25], ["Co", "4d", 0.75, 0.75, 0.75], ["Sn", "4b", 0.5, 0.5, 0.5]], "relaxed_in": "r²SCAN", "starting_structure": "a calculated one from the Open Quantum Materials Database"}, "values": {"plasma_frequency_eV": 3.45, "rms_fermi_velocity_1e5_m_per_s": 4.42, "resistivity_times_mean_free_path_1e-16_ohm_m2": 19.5}, "ground_state": {"method": "r²SCAN", "program": "dft", "energy_above_hull_meV_per_atom": 57, "magnetic_order": "antiferromagnetic"}, "notes_on_the_results": {"notes": ["On their own k-mesh, these sums have 0.33 states per eV and atom at the Fermi level.", "The remaining notes are on the crystal's structure and ground state.", "In its magnetic order, a distortion strains the crystal by up to 2.3%, which is averaged out in the structure that is given."]}, "run_times": {"this_property": ["r²SCAN single point with band energies, 8 runs (8 atoms, 768 k-points, spin-polarised): from 17 s (bands at 75 k-points) to 43 s (bands at 320 k-points) on 16 vCPUs (AMD EPYC), summing to 4.0 min.", "BoltzTraP2, band interpolation and Boltzmann transport, 4 runs (8 atoms, 8 bands): from 7 s (75 irreducible k-points) to 14 s (1,088 irreducible k-points) on 4 vCPUs (AMD EPYC), summing to 38 s.", "Together these used 67 vCPU-minutes."]}}